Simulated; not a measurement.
{"formula": "Ca4P2O", "space_group": "I4/mmm", "property": "Seebeck coefficient against doping and temperature", "of": {"carriers": "electrons"}, "method": {"name": "Boltzmann equation at a constant relaxation time, on r²SCAN's bands with spin–orbit coupling", "program": "The DFT code and BoltzTraP2 26.3.1"}, "notes": ["BoltzTraP2 interpolated the bands from 94 k-points that symmetry leaves distinct, and misses further points near the edges by about 2 meV.", "Each mass is that of one parabolic band with as many electrons and the same conductivity or Seebeck coefficient.", "The values without an axis are for grains of all orientations side by side.", "While one sign of carrier conducts, the coefficient depends on how the relaxation time changes with energy, and not on its length. The second set of values has scattering in proportion to the density of states, which in doped crystals missed measurements by more, nearly always falling short, and sometimes had the wrong sign.", "The highest power factor is sought among the dopings of 10¹⁷ to 10²¹ per cm³ that give the coefficient the carriers' own sign, and leave the Fermi level within 0.5 eV of the gap.", "Doping only moves the Fermi level in the static crystal's bands, which is crude at 10²¹ per cm³. Phonon drag and polarons are left out, and whether the crystal can be so doped or so heated isn't calculated.", "The remaining notes are on the crystal's structure and ground state.", "The gap in r²SCAN is typically 20 to 30% too narrow, by our tests."], "caution": "Some of these results are doubtful; see the notes after them.", "values": {"net_doping_per_cm3": [1e+18, 1e+19, 1e+20, 1e+21], "seebeck_coefficient_microvolt_per_K": {"300 K": [-373, -186, -57, null], "600 K": [-466, -272, -108, null], "900 K": [-523, -327, -150, null]}, "seebeck_coefficient_with_scattering_by_density_of_states_microvolt_per_K": {"300 K": [-320, -140, -27, null], "600 K": [-409, -216, -59, null], "900 K": [-460, -265, -89, null]}, "seebeck_coefficient_by_axis_microvolt_per_K": {"a": {"300 K": [-373, -185, -57, null], "600 K": [-465, -271, -108, null], "900 K": [-524, -328, -152, null]}, "c": {"300 K": [-376, -189, -58, null], "600 K": [-467, -273, -102, null], "900 K": [-515, -318, -132, null]}}, "conductivity_over_relaxation_time_1e18_per_ohm_m_s": {"300 K": [0.082, 0.8, 6.9, null], "600 K": [0.075, 0.74, 6.5, null], "900 K": [0.068, 0.67, 6.1, null]}, "conductivity_over_relaxation_time_by_axis_1e18_per_ohm_m_s": {"a": {"300 K": [0.11, 1.1, 9.2, null], "600 K": [0.1, 0.99, 8.7, null], "900 K": [0.091, 0.9, 8.1, null]}, "c": {"300 K": [0.026, 0.26, 2.3, null], "600 K": [0.025, 0.24, 2.2, null], "900 K": [0.022, 0.22, 1.9, null]}}, "undoped_seebeck_coefficient_microvolt_per_K": {"900 K": -412}, "undoped_seebeck_coefficient_with_scattering_by_density_of_states_microvolt_per_K": {"900 K": -860}, "undoped_seebeck_coefficient_by_axis_microvolt_per_K": {"a": {"900 K": -518}, "c": {"900 K": 121}}, "undoped_conductivity_over_relaxation_time_1e18_per_ohm_m_s": {"900 K": 0.00027}, "undoped_conductivity_over_relaxation_time_by_axis_1e18_per_ohm_m_s": {"a": {"900 K": 0.00034}, "c": {"900 K": 0.00014}}, "undoped_carriers_of_each_sign_per_cm3": {"900 K": 2900000000000000.0}, "fermi_level_above_the_conduction_band_bottom_eV": {"300 K": [-0.05, 0.02, 0.18, null], "600 K": [-0.15, -0.03, 0.16, null], "900 K": [-0.28, -0.1, 0.13, null]}, "conductivity_mass_in_electron_masses": {"300 K": [0.34, 0.35, 0.41, null], "600 K": [0.38, 0.38, 0.43, null], "900 K": [0.41, 0.42, 0.46, null]}, "seebeck_mass_in_electron_masses": {"300 K": [0.39, 0.39, 0.42, null], "600 K": [0.4, 0.41, 0.42, null], "900 K": [0.42, 0.42, 0.44, null]}, "highest_power_factor_over_relaxation_time_1e10_W_per_m_K2_s": {"300 K": 2.9, "600 K": 7.9, "900 K": 14}, "doping_at_that_power_factor_per_cm3": {"300 K": 2e+19, "600 K": 6e+19, "900 K": 1e+20}, "seebeck_coefficient_at_that_power_factor_microvolt_per_K": {"300 K": -137, "600 K": -140, "900 K": -143}, "gap_of_these_bands_eV": 1.61}, "structure": {"cell": {"a": 4.486, "c": 15.042}, "sites": [["Ca", "4c", 0, 0.5, 0], ["Ca", "4e", 0, 0, 0.1732], ["P", "4e", 0, 0, 0.3638], ["O", "2a", 0, 0, 0]], "relaxed_in": "r²SCAN", "starting_structure": "a calculated one from the Materials Project"}, "ground_state": {"method": "r²SCAN", "program": "dft", "energy_above_hull_meV_per_atom": 0, "magnetic_order": "none"}, "notes_on_the_results": {"notes": ["The bands have a gap of 1.61 eV, against a gap of 1.62 eV without spin–orbit coupling.", "Within 0.3 eV of their bottom, the conduction bands have minima at the zone-boundary point k = (0, 0, 1) (one valley). Here k is in the reciprocal axes of the conventional cell. Valleys with a barrier of under 15 meV between them count as one.", "The undoped values hang on the gap, and the coefficient above all on the assumption that electrons and holes have the same relaxation time. At 900 K they hold only for a perfect crystal, since a real one's defects can outnumber so few carriers. At 900 K the coefficient can be tens of μV/K off, since the sums count no state over 18 kT from the Fermi level. At 300 and 600 K the gap is too wide for the sums to give them.", "A null Seebeck coefficient at one doping is where the Fermi level would lie over 0.5 eV beyond the gap, which wasn't calculated."], "on_the_method": {"known_error": "In our only tests with gaps over 1 eV in r²SCAN, on three oxides and TiCoSb, whose gaps reach 2.2 eV, it fell short of all 14 measured coefficients, typically by a third."}}, "run_times": {"this_property": ["r²SCAN+SOC single point with band energies, 3 runs (7 atoms, 75 k-points): from 8 s (bands at 30 k-points) to 10 s (bands at 51 k-points) on 16 vCPUs (AMD EPYC), summing to 27 s.", "BoltzTraP2, band interpolation and Boltzmann transport (7 atoms, 9 bands, 94 irreducible k-points): 4 s on 4 vCPUs (AMD EPYC).", "BoltzTraP2, band interpolation and search for valleys (7 atoms, 9 bands, 94 irreducible k-points): 3 s on 4 vCPUs (AMD EPYC).", "Together these used 7.7 vCPU-minutes."]}}